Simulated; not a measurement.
{"formula": "BaPtGa4", "space_group": "Cmcm", "property": "plasma frequency and Fermi velocity", "method": {"name": "r²SCAN", "program": "The DFT code and BoltzTraP2 26.3.1", "known_error": "In our tests on 28 metals, its plasma frequencies missed the measured ones by 13% in the median and were mostly too high, most of all in the magnets Fe and FeSn, at 1.7 and 2.6 times the measured."}, "notes": ["BoltzTraP2 interpolated the bands from 2520 irreducible k-points. The sums over the Fermi surface are at 300 K, without spin–orbit coupling. The plasma frequency is Drude's, unscreened. All electrons are taken to have one mean free path λ, which isn't calculated. Correlations that make electrons heavier are left out."], "values": {"plasma_frequency_eV": 4.48, "rms_fermi_velocity_1e5_m_per_s": 7.1, "resistivity_times_mean_free_path_1e-16_ohm_m2": 18.3, "lowest_plasma_frequency_eV": 3.32, "highest_plasma_frequency_eV": 5.52, "resistivity_times_mean_free_path_along_best_axis_1e-16_ohm_m2": 12.0, "resistivity_times_mean_free_path_along_worst_axis_1e-16_ohm_m2": 30.4}, "structure": {"cell": {"a": 4.417, "b": 16.788, "c": 6.863}, "sites": [["Ba", "4c", 0, 0.3824, 0.25], ["Pt", "4c", 0, 0.7192, 0.25], ["Ga", "4a", 0, 0, 0], ["Ga", "4c", 0, 0.5718, 0.25], ["Ga", "8f", 0, 0.1903, 0.0553]], "relaxed_in": "r²SCAN", "starting_structure": "a calculated one from the Alexandria database"}, "ground_state": {"method": "r²SCAN", "program": "dft", "energy_above_hull_meV_per_atom": 116, "magnetic_order": "none"}, "notes_on_the_results": {"notes": ["The plasma frequency is 5.52 eV along a, 4.31 along c and 3.32 along b, with a root mean square of 4.48. On their own k-mesh, these sums have 0.32 states per eV and atom at the Fermi level.", "The resistivity times λ is 12.0 × 10⁻¹⁶ Ω m² along a, 21.1 along c and 30.4 along b, with a harmonic mean of 18.3."]}, "run_times": {"this_property": ["r²SCAN single point with band energies, 10 runs (12 atoms, 162 k-points): from 17 s (bands at 156 k-points) to 1.9 min (bands at 1,260 k-points) on 16 vCPUs (Intel Xeon), summing to 6.3 min.", "BoltzTraP2, band interpolation and Boltzmann transport, 5 runs (12 atoms, 7 bands): from 6 s (156 irreducible k-points) to 42 s (2,520 irreducible k-points) on 4 vCPUs (AMD EPYC), summing to 72 s.", "Together these used 1.8 vCPU-hours."]}}